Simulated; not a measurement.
{"formula": "TiSnO4", "space_group": "Cm", "property": "surface energy and band edges", "of": {"face": "(1 1 -1)", "terminations": ["3 O, with Ti at 0.80 Å beneath it as cut", "3 O, with Ti2Sn at 0.93 Å beneath it as cut"]}, "method": {"name": "r²SCAN on a slab", "program": "dft"}, "notes": ["The cut breaks 6.9 Sn–O (2.03 to 2.08 Å) and 6.9 Ti–O (1.84 to 2.00 Å) bonds per nm², for the two new faces together.", "The slab's two sides differ, so its energy and stress are their means, and any pair of numbers is in the order of the terminations.", "The slab is bare and stoichiometric. A learned potential (PET-OMat) chose its cut.", "The values leave out spin–orbit coupling.", "The remaining notes are on the crystal's structure and ground state.", "The gap in r²SCAN is typically 20 to 30% too narrow, by our tests."], "caution": "Some of these results are doubtful; see the notes after them.", "values": {"mean_surface_energy_J_per_m2": null, "ionisation_energy_eV": null, "electron_affinity_eV": null}, "structure": {"cell": {"a": 9.078, "b": 6.603, "c": 7.346, "beta": 112.33}, "sites": [["Ti", "2a", 0, 0, 0], ["Ti", "2a", 0.02, 0, 0.5073], ["Ti", "2a", 0.3414, 0, 0.8175], ["Sn", "2a", 0.343, 0, 0.317], ["Sn", "2a", 0.6761, 0, 0.1499], ["Sn", "2a", 0.6811, 0, 0.6532], ["O", "2a", 0.1153, 0, 0.7772], ["O", "2a", 0.2446, 0, 0.5303], ["O", "2a", 0.4383, 0, 0.1052], ["O", "2a", 0.5667, 0, 0.8463], ["O", "2a", 0.7909, 0, 0.4534], ["O", "2a", 0.9136, 0, 0.1893], ["O", "4b", 0.0144, 0.297, 0.4802], ["O", "4b", 0.1692, 0.1922, 0.1442], ["O", "4b", 0.351, 0.3019, 0.829]], "relaxed_in": "r²SCAN", "starting_structure": "a calculated one from the Materials Project", "slab": {"atoms": 90, "thickness_A": 23.5, "surface_cell": {"a": 5.61, "b": 7.75, "gamma": 86.1}}}, "ground_state": {"method": "r²SCAN", "program": "dft", "energy_above_hull_meV_per_atom": 34, "magnetic_order": "none"}, "notes_on_the_results": {"notes": ["As cut, the slab has an electric field inside, from a polar cut or from charge that passes between its sides, and it wasn't relaxed. Another termination of this face needn't have one. Such a field tilts a slab's levels, and makes its energy depend on its thickness. So its figures are unreliable, and none is given as a value.", "The remaining notes are on the crystal's structure and ground state.", "Another structure of this formula, one from the Materials Project in space group Cmmm, lies 9 meV per atom below the crystal."], "on_the_method": {"known_error": "None applies, since it gives no value."}}, "run_times": {"this_property": ["The learned potential PET-OMat, first guess at the structure, which DFT may not use (18 atoms): 8 s on 4 vCPUs (Intel Xeon).", "The learned potential PET-OMat, screening and relaxations of candidate slabs, 4 runs: from 87 s (at most 128 atoms, 1 face) to 9.2 min (at most 128 atoms, 14 faces) on 16 vCPUs, summing to 20 min.", "r²SCAN relaxation in a fixed cell, 2 runs (6 k-points, cell with vacuum): 41 s (72 atoms, 6 steps) and 92 s (108 atoms, 7 steps) on 16 vCPUs.", "r²SCAN single point, 11 runs: from 24 s (72 atoms, 4 k-points, cell with vacuum) to 9.4 min (90 atoms, 70 k-points, cell with vacuum) on 16 vCPUs, summing to 31 min.", "r²SCAN single point, 3 runs (18 atoms): from 21 s (96 k-points) to 27 s (72 k-points) on 4 vCPUs (AMD EPYC), summing to 70 s.", "r²SCAN single point with band energies (108 atoms, 9 k-points, bands at 17 k-points, cell with vacuum): 2.3 min on 16 vCPUs (AMD EPYC).", "r²SCAN single point with band energies, 2 runs (18 atoms, bands at 1 k-point): 13 s (45 k-points) and 14 s (48 k-points) on 4 vCPUs (AMD EPYC).", "HSE06 single point (18 atoms, 48 k-points): 20 s on 16 vCPUs (AMD EPYC).", "HSE06 single point (72 atoms, 4 k-points, cell with vacuum): 23 min on 16 vCPUs (AMD EPYC).", "Together these used 21 vCPU-hours.", "These runs were for 4 cuts of its faces together."]}}